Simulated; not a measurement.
{"formula": "NdMgGa", "space_group": "P-62m", "property": "relaxed structure and formation energy", "method": {"name": "r²SCAN", "program": "our DFT code", "known_error": "On compounds of trivalent lanthanides with 4f in the core in our tests, it missed measured volumes by 1.5% and five formation enthalpies by 0.1 eV per atom on average. Its competing phases and elements may have used one too. Put on one zero, their energies agreed within 0.13 meV per atom in nine of ten, but about one magnetic run in fifty ended in another state."}, "notes": ["A learned potential took the relaxation's first steps, and DFT finished it. No distortion of lower symmetry was looked for, except any that an order of spins or orbitals brings, so the crystal may be unstable against one.", "The hull is built from a list of measured and predicted phases of these elements, in the same method. Most of those were relaxed by a learned potential and then loosely by DFT, which in a few left the potential's cell as it was.", "The states at the Fermi level are averaged over about 0.1 eV.", "A label such as Ga1 counts that element's sites, in the structure's order.", "The formation energy is relative to double hcp Nd, hcp Mg and α-Ga.", "Our list of phases has no other structure of this formula, so none was compared.", "Nd is calculated as trivalent, with its 4f electrons held in the core, so their moment and levels are left out. Its PAW file is pslibrary's, regenerated with an added f projector that was set by agreement with VASP.", "Holding 4f in the core leaves false steps in formation energy from one lanthanide to the next. The energy above the hull mostly cancels these steps. A frozen 4f shell overstates the lanthanides' contraction. In our r²SCAN tests against measured cells, insulators' volumes were typically 2% too large with Pr or Nd and 1 to 2% too small with Dy to Tm, against 0.5% too large with Y, La or Lu."], "structure": {"cell": {"a": 7.453, "c": 4.531}, "sites": [["Nd", "3f", 0.423, 0, 0], ["Mg", "3g", 0.7579, 0, 0.5], ["Ga", "1a", 0, 0, 0], ["Ga", "2d", "1/3", "2/3", 0.5]], "relaxed_in": "r²SCAN", "before_relaxation": {"source": "a measured one from the Crystallography Open Database", "space_group": "P-62m", "cell": {"a": 7.444, "c": 4.51}, "sites": [["Nd", "3f", 0.4235, 0, 0], ["Mg", "3g", 0.7557, 0, 0.5], ["Ga", "1a", 0, 0, 0], ["Ga", "2d", "1/3", "2/3", 0.5]]}}, "values": {"formation_energy_eV_per_atom": -0.562, "energy_above_hull_meV_per_atom": 0, "band_gap_eV": 0.0, "states_at_fermi_level_per_eV_per_atom": 0.11, "unenhanced_sommerfeld_coefficient_mJ_per_K2_per_mol_of_atoms": 0.27, "density_g_per_cm3": 5.45, "volume_Å3_per_atom": 24.22, "magnetic_order_without_4f_moments": "none", "dimensions_of_bonding": 3, "is_polar": false, "nearest_neighbours_Å": {"Mg–Ga": 2.88, "Nd–Ga": 3.15}, "neighbours": {"Nd": "5 Ga (1 at 3.15 and 4 at 3.18 Å), 6 Mg (2 at 3.37 and 4 at 3.55 Å) and 4 Nd at 3.86 Å", "Mg": "4 Ga (2 at 2.88 and 2 at 2.90 Å), 2 Mg at 3.13 Å and 6 Nd (2 at 3.37 and 4 at 3.55 Å)", "Ga1": "6 Mg at 2.90 Å and 3 Nd at 3.15 Å", "Ga2": "3 Mg at 2.88 Å and 6 Nd at 3.18 Å"}, "lowest_mixture_of_other_formulas": [{"formula": "Nd2MgGa2", "space_group": "P4/mbm", "share_of_atoms": 0.5, "formation_energy_eV_per_atom": -0.582, "structure_is_by_analogy": true}, {"formula": "Nd3Mg4Ga4", "space_group": "Immm", "share_of_atoms": 0.367, "formation_energy_eV_per_atom": -0.525, "structure_is_from": "Alexandria"}, {"formula": "NdMg3", "space_group": "Fm-3m", "share_of_atoms": 0.133, "formation_energy_eV_per_atom": -0.146, "structure_is_from": "the Materials Project"}], "energy_above_that_mixture_meV_per_atom": -60}, "measured": ["Measured at an unlisted temperature: a = 7.444 Å and c = 4.510 Å (Zeitschrift für Naturforschung B 58, 827, 2003; COD 7222782). The relaxed volume is 0.7% larger. In the measured cell, the relaxed fractional coordinates put every atom within 0.02 Å of its measured place.", "Measured: volume 24.05 Å³/atom (diffraction)."], "notes_on_the_results": {"notes": ["The relaxed crystal is itself among the listed phases, one from the Materials Project, and the Materials Project or the COD lists a sample in its space group.", "No lower state came from starting with parallel spins.", "It has no gap, as the valence and conduction bands overlap, by at least 0.32 eV."]}, "run_times": {"relaxation_and_ground_state": ["The learned potential PET-OMat, first guess at the structure, which DFT may not use (9 atoms): 11 s on 4 vCPUs (Intel Xeon).", "Our DFT code, r²SCAN single point, 5 runs (9 atoms): from 11 s (200 k-points, light settings) to 22 s (539 k-points) on 4 vCPUs (AMD EPYC), summing to 88 s.", "Our DFT code, r²SCAN relaxation (9 atoms, 200 k-points, 5 steps): 20 s on 4 vCPUs (AMD EPYC).", "Our DFT code, r²SCAN single point with band energies, 2 runs (9 atoms, 243 k-points): 12 s (bands at 116 k-points) and 17 s (bands at 307 k-points) on 16 vCPUs (AMD EPYC).", "Our DFT code, r²SCAN single point with band energies, 2 runs (9 atoms, 243 k-points): 13 s (bands at 14 k-points) and 16 s (bands at 11 k-points) on 4 vCPUs (AMD EPYC).", "Together these used 18 vCPU-minutes."]}}